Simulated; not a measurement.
{"formula": "CsNa2Cl3·2H2O", "space_group": "C2/c", "property": "shifts of the vibrations at Γ with pressure", "method": {"name": "harmonic modes at Γ, from force constants by perturbation theory in r²SCAN, in cells with 2% less and more volume, with the shape and atoms relaxed", "program": "The DFT code, with our own scripts for the modes and their slopes", "known_error": "In our tests on 14 insulators without moments, half of 62 measured slopes, all under 10 cm⁻¹ per GPa, were met within 0.4, and nine in ten within 1.1."}, "notes": ["A Grüneisen parameter is −d ln ν/d ln V, and a slope is that times the frequency over the bulk modulus, both at zero pressure and 0 K.", "Under 50 cm⁻¹ neither a Grüneisen parameter nor a slope counts as a value, since a small error in the forces can change them much.", "In our tests, two codes' Grüneisen parameters differed by up to 0.15 for lines above 170 cm⁻¹, and mostly by up to 0.4 for those from 90 to 150, and none under 90 was compared. For a line near 90 cm⁻¹ that pressure softens fast, they were −5.9 and −4.4.", "Polar modes are taken at their transverse frequencies.", "The cell's angles change too, so the axes' changes needn't add up to the volume's.", "The remaining notes are on the crystal's structure and ground state.", "The gap in r²SCAN is typically 20 to 30% too narrow, by our tests."], "values": {"highest_mode_slope_cm-1_per_GPa": -12.6, "highest_mode_gruneisen_parameter": -0.07, "least_gruneisen_parameter_of_modes_from_50_cm-1": -0.16, "modes": [{"frequency_cm-1": 41, "symmetry": "Bu", "allowed_in": "infrared", "gruneisen_parameter": null, "slope_cm-1_per_GPa": null, "kinetic_energy_and_motion": "Cs 84%"}, {"frequency_cm-1": 42, "symmetry": "Au", "allowed_in": "infrared", "gruneisen_parameter": null, "slope_cm-1_per_GPa": null, "kinetic_energy_and_motion": "Cs 93%"}, {"frequency_cm-1": 48, "symmetry": "Bu", "allowed_in": "infrared", "gruneisen_parameter": null, "slope_cm-1_per_GPa": null, "kinetic_energy_and_motion": "Cs 59%, Cl 24%"}, {"frequency_cm-1": 62, "symmetry": "Au", "allowed_in": "infrared", "gruneisen_parameter": 2.0, "slope_cm-1_per_GPa": 6.1, "kinetic_energy_and_motion": "Cs 54%, Cl 23%"}, {"frequency_cm-1": 65, "symmetry": "Au", "allowed_in": "infrared", "gruneisen_parameter": 1.8, "slope_cm-1_per_GPa": 5.6, "kinetic_energy_and_motion": "Cs 94%"}, {"frequency_cm-1": 67, "symmetry": "Bu", "allowed_in": "infrared", "gruneisen_parameter": 1.1, "slope_cm-1_per_GPa": 3.7, "kinetic_energy_and_motion": "Cs 35%, Cl 33%, O 17%"}, {"frequency_cm-1": 83, "symmetry": "Bu", "allowed_in": "infrared", "gruneisen_parameter": 0.9, "slope_cm-1_per_GPa": 3.6, "kinetic_energy_and_motion": "Na 29%, Cl 27%, Cs 24%"}, {"frequency_cm-1": 83, "symmetry": "Ag", "allowed_in": "Raman", "gruneisen_parameter": 0.8, "slope_cm-1_per_GPa": 3.4, "kinetic_energy_and_motion": "Cl 65%, O 28%"}, {"frequency_cm-1": 85, "symmetry": "Bg", "allowed_in": "Raman", "gruneisen_parameter": 1.5, "slope_cm-1_per_GPa": 6.4, "kinetic_energy_and_motion": "Cl 73%"}, {"frequency_cm-1": 92, "symmetry": "Ag", "allowed_in": "Raman", "gruneisen_parameter": 0.9, "slope_cm-1_per_GPa": 4.1, "kinetic_energy_and_motion": "Cl 66%, Na 33%"}, {"frequency_cm-1": 93, "symmetry": "Bg", "allowed_in": "Raman", "gruneisen_parameter": 1.3, "slope_cm-1_per_GPa": 6.1, "kinetic_energy_and_motion": "Cl 64%, O 18%, Na 16%"}, {"frequency_cm-1": 100, "symmetry": "Bu", "allowed_in": "infrared", "gruneisen_parameter": 0.3, "slope_cm-1_per_GPa": 1.5, "kinetic_energy_and_motion": "Cl 46%, Na 27%, O 24%"}, {"frequency_cm-1": 100, "symmetry": "Au", "allowed_in": "infrared", "gruneisen_parameter": 1.3, "slope_cm-1_per_GPa": 6.4, "kinetic_energy_and_motion": "Cl 74%"}, {"frequency_cm-1": 105, "symmetry": "Ag", "allowed_in": "Raman", "gruneisen_parameter": 1.6, "slope_cm-1_per_GPa": 8.3, "kinetic_energy_and_motion": "Cl 94%"}, {"frequency_cm-1": 110, "symmetry": "Au", "allowed_in": "infrared", "gruneisen_parameter": 1.2, "slope_cm-1_per_GPa": 6.4, "kinetic_energy_and_motion": "Cl 42%, Na 32%, O 21%"}, {"frequency_cm-1": 112, "symmetry": "Bg", "allowed_in": "Raman", "gruneisen_parameter": 1.7, "slope_cm-1_per_GPa": 9.5, "kinetic_energy_and_motion": "Cl 85%"}, {"frequency_cm-1": 115, "symmetry": "Bu", "allowed_in": "infrared", "gruneisen_parameter": 0.7, "slope_cm-1_per_GPa": 4.0, "kinetic_energy_and_motion": "Cl 59%, Na 25%"}, {"frequency_cm-1": 115, "symmetry": "Bg", "allowed_in": "Raman", "gruneisen_parameter": 1.2, "slope_cm-1_per_GPa": 6.6, "kinetic_energy_and_motion": "Cl 41%, O 38%, Na 19%"}, {"frequency_cm-1": 123, "symmetry": "Au", "allowed_in": "infrared", "gruneisen_parameter": 1.3, "slope_cm-1_per_GPa": 7.5, "kinetic_energy_and_motion": "Na 48%, Cl 39%"}, {"frequency_cm-1": 125, "symmetry": "Au", "allowed_in": "infrared", "gruneisen_parameter": 1.5, "slope_cm-1_per_GPa": 8.9, "kinetic_energy_and_motion": "Cl 47%, Na 26%, O 23%"}, {"frequency_cm-1": 129, "symmetry": "Ag", "allowed_in": "Raman", "gruneisen_parameter": 1.6, "slope_cm-1_per_GPa": 10.3, "kinetic_energy_and_motion": "Cl 71%, O 16%"}, {"frequency_cm-1": 140, "symmetry": "Bu", "allowed_in": "infrared", "gruneisen_parameter": 1.4, "slope_cm-1_per_GPa": 9.5, "kinetic_energy_and_motion": "Cl 81%"}, {"frequency_cm-1": 146, "symmetry": "Ag", "allowed_in": "Raman", "gruneisen_parameter": 3.1, "slope_cm-1_per_GPa": 21.9, "kinetic_energy_and_motion": "Cl 51%, Na 47%"}, {"frequency_cm-1": 146, "symmetry": "Bg", "allowed_in": "Raman", "gruneisen_parameter": 1.0, "slope_cm-1_per_GPa": 7.2, "kinetic_energy_and_motion": "Cl 93%"}, {"frequency_cm-1": 147, "symmetry": "Au", "allowed_in": "infrared", "gruneisen_parameter": 2.1, "slope_cm-1_per_GPa": 15.3, "kinetic_energy_and_motion": "Cl 63%, Na 35%"}, {"frequency_cm-1": 149, "symmetry": "Bu", "allowed_in": "infrared", "gruneisen_parameter": 3.4, "slope_cm-1_per_GPa": 24.8, "kinetic_energy_and_motion": "Na 51%, Cl 47%"}, {"frequency_cm-1": 153, "symmetry": "Bg", "allowed_in": "Raman", "gruneisen_parameter": 1.4, "slope_cm-1_per_GPa": 10.4, "kinetic_energy_and_motion": "Cl 83%"}, {"frequency_cm-1": 153, "symmetry": "Bu", "allowed_in": "infrared", "gruneisen_parameter": 1.9, "slope_cm-1_per_GPa": 13.9, "kinetic_energy_and_motion": "Na 71%, Cl 27%"}, {"frequency_cm-1": 156, "symmetry": "Au", "allowed_in": "infrared", "gruneisen_parameter": 2.2, "slope_cm-1_per_GPa": 17.0, "kinetic_energy_and_motion": "Na 69%, Cl 28%"}, {"frequency_cm-1": 159, "symmetry": "Bg", "allowed_in": "Raman", "gruneisen_parameter": 1.8, "slope_cm-1_per_GPa": 13.9, "kinetic_energy_and_motion": "Na 64%, O 21%"}, {"frequency_cm-1": 168, "symmetry": "Bu", "allowed_in": "infrared", "gruneisen_parameter": 1.7, "slope_cm-1_per_GPa": 13.9, "kinetic_energy_and_motion": "Na 46%, Cl 42%"}, {"frequency_cm-1": 173, "symmetry": "Ag", "allowed_in": "Raman", "gruneisen_parameter": 1.61, "slope_cm-1_per_GPa": 13.5, "kinetic_energy_and_motion": "O 82%; shifts H₂O groups"}, {"frequency_cm-1": 181, "symmetry": "Au", "allowed_in": "infrared", "gruneisen_parameter": 1.73, "slope_cm-1_per_GPa": 15.2, "kinetic_energy_and_motion": "O 44%, Na 38%"}, {"frequency_cm-1": 181, "symmetry": "Bg", "allowed_in": "Raman", "gruneisen_parameter": 1.56, "slope_cm-1_per_GPa": 13.7, "kinetic_energy_and_motion": "O 51%, Cl 23%, Na 20%; shifts H₂O groups"}, {"frequency_cm-1": 196, "symmetry": "Bu", "allowed_in": "infrared", "gruneisen_parameter": 1.56, "slope_cm-1_per_GPa": 14.8, "kinetic_energy_and_motion": "Na 75%, Cl 17%"}, {"frequency_cm-1": 197, "symmetry": "Au", "allowed_in": "infrared", "gruneisen_parameter": 1.42, "slope_cm-1_per_GPa": 13.6, "kinetic_energy_and_motion": "O 45%, Na 29%, Cl 19%"}, {"frequency_cm-1": 198, "symmetry": "Ag", "allowed_in": "Raman", "gruneisen_parameter": 1.43, "slope_cm-1_per_GPa": 13.7, "kinetic_energy_and_motion": "O 61%, Cl 31%; shifts H₂O groups"}, {"frequency_cm-1": 208, "symmetry": "Bu", "allowed_in": "infrared", "gruneisen_parameter": 0.94, "slope_cm-1_per_GPa": 9.5, "kinetic_energy_and_motion": "O 61%, Cl 17%; shifts H₂O groups"}, {"frequency_cm-1": 212, "symmetry": "Au", "allowed_in": "infrared", "gruneisen_parameter": 1.5, "slope_cm-1_per_GPa": 15.5, "kinetic_energy_and_motion": "O 46%, Na 44%"}, {"frequency_cm-1": 213, "symmetry": "Bg", "allowed_in": "Raman", "gruneisen_parameter": 1.57, "slope_cm-1_per_GPa": 16.1, "kinetic_energy_and_motion": "O 58%, Na 20%, Cl 17%; shifts H₂O groups"}, {"frequency_cm-1": 232, "symmetry": "Bu", "allowed_in": "infrared", "gruneisen_parameter": 2.01, "slope_cm-1_per_GPa": 22.6, "kinetic_energy_and_motion": "Na 57%, O 40%"}, {"frequency_cm-1": 254, "symmetry": "Ag", "allowed_in": "Raman", "gruneisen_parameter": 1.55, "slope_cm-1_per_GPa": 19.1, "kinetic_energy_and_motion": "O 78%; shifts H₂O groups"}, {"frequency_cm-1": 275, "symmetry": "Au", "allowed_in": "infrared", "gruneisen_parameter": 1.71, "slope_cm-1_per_GPa": 22.8, "kinetic_energy_and_motion": "O 56%, Na 32%; shifts H₂O groups"}, {"frequency_cm-1": 299, "symmetry": "Bg", "allowed_in": "Raman", "gruneisen_parameter": 1.56, "slope_cm-1_per_GPa": 22.6, "kinetic_energy_and_motion": "O 49%, Na 39%"}, {"frequency_cm-1": 306, "symmetry": "Bu", "allowed_in": "infrared", "gruneisen_parameter": 1.61, "slope_cm-1_per_GPa": 23.8, "kinetic_energy_and_motion": "O 47%, Na 43%"}, {"frequency_cm-1": 502, "symmetry": "Au", "allowed_in": "infrared", "gruneisen_parameter": 0.0, "slope_cm-1_per_GPa": 0.0, "kinetic_energy_and_motion": "H 96%; turns H₂O groups"}, {"frequency_cm-1": 514, "symmetry": "Bu", "allowed_in": "infrared", "gruneisen_parameter": 0.06, "slope_cm-1_per_GPa": 1.5, "kinetic_energy_and_motion": "H 94%; turns H₂O groups"}, {"frequency_cm-1": 527, "symmetry": "Bg", "allowed_in": "Raman", "gruneisen_parameter": 0.05, "slope_cm-1_per_GPa": 1.4, "kinetic_energy_and_motion": "H 96%; turns H₂O groups"}, {"frequency_cm-1": 534, "symmetry": "Ag", "allowed_in": "Raman", "gruneisen_parameter": 0.08, "slope_cm-1_per_GPa": 2.1, "kinetic_energy_and_motion": "H 96%; turns H₂O groups"}, {"frequency_cm-1": 581, "symmetry": "Ag", "allowed_in": "Raman", "gruneisen_parameter": -0.16, "slope_cm-1_per_GPa": -4.5, "kinetic_energy_and_motion": "H 99%; turns H₂O groups"}, {"frequency_cm-1": 585, "symmetry": "Bu", "allowed_in": "infrared", "gruneisen_parameter": -0.13, "slope_cm-1_per_GPa": -3.7, "kinetic_energy_and_motion": "H 99%; turns H₂O groups"}, {"frequency_cm-1": 591, "symmetry": "Bg", "allowed_in": "Raman", "gruneisen_parameter": -0.11, "slope_cm-1_per_GPa": -3.3, "kinetic_energy_and_motion": "H 99%; turns H₂O groups"}, {"frequency_cm-1": 594, "symmetry": "Au", "allowed_in": "infrared", "gruneisen_parameter": -0.1, "slope_cm-1_per_GPa": -2.8, "kinetic_energy_and_motion": "H 98%; turns H₂O groups"}, {"frequency_cm-1": 688, "symmetry": "Ag", "allowed_in": "Raman", "gruneisen_parameter": -0.01, "slope_cm-1_per_GPa": -0.5, "kinetic_energy_and_motion": "H 94%; turns H₂O groups"}, {"frequency_cm-1": 693, "symmetry": "Bu", "allowed_in": "infrared", "gruneisen_parameter": -0.04, "slope_cm-1_per_GPa": -1.4, "kinetic_energy_and_motion": "H 94%; turns H₂O groups"}, {"frequency_cm-1": 700, "symmetry": "Bg", "allowed_in": "Raman", "gruneisen_parameter": -0.01, "slope_cm-1_per_GPa": -0.3, "kinetic_energy_and_motion": "H 94%; turns H₂O groups"}, {"frequency_cm-1": 701, "symmetry": "Au", "allowed_in": "infrared", "gruneisen_parameter": -0.01, "slope_cm-1_per_GPa": -0.3, "kinetic_energy_and_motion": "H 94%; turns H₂O groups"}, {"frequency_cm-1": 1659, "symmetry": "Bu", "allowed_in": "infrared", "gruneisen_parameter": -0.02, "slope_cm-1_per_GPa": -1.4, "kinetic_energy_and_motion": "H 93%; bends H₂O groups"}, {"frequency_cm-1": 1661, "symmetry": "Au", "allowed_in": "infrared", "gruneisen_parameter": -0.02, "slope_cm-1_per_GPa": -1.4, "kinetic_energy_and_motion": "H 93%; bends H₂O groups"}, {"frequency_cm-1": 1667, "symmetry": "Ag", "allowed_in": "Raman", "gruneisen_parameter": -0.01, "slope_cm-1_per_GPa": -1.1, "kinetic_energy_and_motion": "H 93%; bends H₂O groups"}, {"frequency_cm-1": 1671, "symmetry": "Bg", "allowed_in": "Raman", "gruneisen_parameter": -0.01, "slope_cm-1_per_GPa": -0.8, "kinetic_energy_and_motion": "H 93%; bends H₂O groups"}, {"frequency_cm-1": 3448, "symmetry": "Ag", "allowed_in": "Raman", "gruneisen_parameter": -0.06, "slope_cm-1_per_GPa": -9.9, "kinetic_energy_and_motion": "H 94%; stretches O–H"}, {"frequency_cm-1": 3455, "symmetry": "Au", "allowed_in": "infrared", "gruneisen_parameter": -0.06, "slope_cm-1_per_GPa": -10.1, "kinetic_energy_and_motion": "H 94%; stretches O–H"}, {"frequency_cm-1": 3456, "symmetry": "Bu", "allowed_in": "infrared", "gruneisen_parameter": -0.05, "slope_cm-1_per_GPa": -8.5, "kinetic_energy_and_motion": "H 95%; stretches O–H"}, {"frequency_cm-1": 3458, "symmetry": "Bg", "allowed_in": "Raman", "gruneisen_parameter": -0.05, "slope_cm-1_per_GPa": -8.1, "kinetic_energy_and_motion": "H 95%; stretches O–H"}, {"frequency_cm-1": 3552, "symmetry": "Ag", "allowed_in": "Raman", "gruneisen_parameter": -0.08, "slope_cm-1_per_GPa": -13.6, "kinetic_energy_and_motion": "H 94%; stretches O–H"}, {"frequency_cm-1": 3557, "symmetry": "Au", "allowed_in": "infrared", "gruneisen_parameter": -0.07, "slope_cm-1_per_GPa": -12.6, "kinetic_energy_and_motion": "H 95%; stretches O–H"}, {"frequency_cm-1": 3566, "symmetry": "Bu", "allowed_in": "infrared", "gruneisen_parameter": -0.08, "slope_cm-1_per_GPa": -13.2, "kinetic_energy_and_motion": "H 94%; stretches O–H"}, {"frequency_cm-1": 3572, "symmetry": "Bg", "allowed_in": "Raman", "gruneisen_parameter": -0.07, "slope_cm-1_per_GPa": -12.6, "kinetic_energy_and_motion": "H 94%; stretches O–H"}], "bulk_modulus_GPa": 21, "percent_change_of_axes_for_1_percent_of_volume": {"a": 0.24, "b": 0.32, "c": 0.48}}, "structure": {"cell": {"a": 17.054, "b": 5.806, "c": 10.627, "beta": 127.33}, "sites": [["Cs", "4c", 0.25, 0.25, 0], ["Na", "4a", 0, 0, 0], ["Na", "4e", 0, 0.335, 0.25], ["O", "8f", 0.1071, 0.2962, 0.1811], ["H", "8f", 0.1133, 0.4348, 0.1353], ["H", "8f", 0.1755, 0.251, 0.261], ["Cl", "4e", 0, 0.8199, 0.25], ["Cl", "8f", 0.1584, 0.2677, 0.5736]], "relaxed_in": "r²SCAN", "starting_structure": "a measured one from the Crystallography Open Database"}, "ground_state": {"method": "r²SCAN", "program": "dft", "energy_above_hull_meV_per_atom": 0, "magnetic_order": "none"}, "notes_on_the_results": {"notes": ["A separate calculation of its harmonic spectrum, by frozen waves, found no imaginary mode at its own wavevectors."]}, "run_times": {"this_property": ["r²SCAN relaxation in a fixed cell, 7 runs (24 atoms, 108 k-points): from 16 s (2 steps) to 30 s (4 steps) on 16 vCPUs (AMD EPYC), summing to 2.6 min.", "r²SCAN DFPT Γ-point phonons with their ground state, 3 runs (24 atoms, 24 k-points): 42 to 65 s each on 16 vCPUs (Intel Xeon), summing to 2.6 min.", "Together these used 82 vCPU-minutes."]}}